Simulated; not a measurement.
{"formula": "Y6SbS5", "space_group": "C2/m", "property": "electric field gradients and quadrupole couplings", "method": {"name": "r²SCAN", "program": "dft", "known_error": "In our tests on 74 crystals, 83 quadrupole couplings of various elements lay typically 10% from the measured ones, and within 25% four times in five, though small ones can be far off."}, "notes": ["Spin–orbit coupling is left out, which can move the gradients at and beside Sb. In our tests it moved some heavy elements' by next to nothing, and Bi's in Bi₂Se₃ by over half."], "caution": "Some of these results are doubtful; see the notes after them.", "values": {"sites": null}, "structure": {"cell": {"a": 6.913, "b": 11.978, "c": 6.942, "beta": 109.51}, "sites": [["Y", "4i", 0.2605, 0, 0.737], ["Y", "8j", 0.2371, 0.3262, 0.7341], ["Sb", "2a", 0, 0, 0], ["S", "2d", 0, 0.5, 0.5], ["S", "4g", 0, 0.3325, 0], ["S", "4h", 0, 0.1609, 0.5]], "relaxed_in": "r²SCAN", "starting_structure": "a calculated one from the Alexandria database"}, "ground_state": {"method": "r²SCAN", "program": "dft", "energy_above_hull_meV_per_atom": 37, "magnetic_order": "none"}, "notes_on_the_results": {"notes": ["The gradients are for atoms at rest. Vzz is the tensor's principal value of largest size, in 10²¹ V/m², and η its asymmetry. C_Q is the size of eQVzz/h, for ¹²¹Sb, which has spin 5/2 and Q = −543 mb (Stone, IAEA, INDC(NDS)-0833, 2021). A site's number counts its element's sites in the structure's order. None is given as a value, since a gradient at Sb didn't settle.", "The gradient at Sb didn't settle, since its Vzz of about −0.45 changes by 0.14 on a coarser mesh of k-points.", "Vzz at other sites: Y1 −3.94, Y2 −3.73, S1 +1.84, S2 +1.07, S3 +1.08.", "At another element's site that isn't called unsure, a coarser mesh of k-points may change the gradient by up to a quarter, or by 0.04 × 10²¹ V/m² where it is small."]}, "run_times": {"this_property": ["r²SCAN single point with electric field gradients, 2 runs (12 atoms): 10 s (7×7×7 k-mesh) and 17 s (9×9×9 k-mesh) on 16 vCPUs (AMD EPYC)."]}}